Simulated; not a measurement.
{"formula": "La3Ni2O7", "space_group": "Cmcm", "property": "magnetic ordering temperature, exchange couplings and magnons", "method": {"name": "r²SCAN linear response, with a classical Monte Carlo", "program": "The DFT code and UppASD 6.0.2"}, "notes": ["These values belong to the calculated collinear order, which may well not be the real one, and another order would have others.", "The spins are turned slightly, with all the electrons free to relax, and the energy is mapped on E = −Σ J e·e over pairs of unit vectors, so a positive J favours parallel spins.", "The response leaves out the U with which the crystal was relaxed.", "The model leaves out anisotropy, which can hold a collinear order against a small gain.", "The Curie–Weiss temperature is much rougher than an ordering temperature, and can have the wrong sign where couplings compete.", "A coupling's neighbours are the number of such pairs that an atom of its first site has, on average.", "The remaining notes are on the crystal's structure and ground state.", "r²SCAN+U can choose the wrong magnetic order, or give one to a crystal that really has none."], "caution": "Some of these results are doubtful; see the notes after them.", "structure": {"cell": {"a": 20.246, "b": 5.532, "c": 5.43}, "sites": [["La", "4c", 0, 0.2512, 0.25], ["La", "8g", 0.1796, 0.239, 0.25], ["Ni", "8g", 0.0973, 0.748, 0.25], ["O", "4c", 0, 0.6854, 0.25], ["O", "8e", 0.0871, 0, 0], ["O", "8e", 0.3915, 0, 0], ["O", "8g", 0.2038, 0.7969, 0.25]], "relaxed_in": "r²SCAN+U (U = 2.4 eV on Ni)", "starting_structure": "a measured one from the Crystallography Open Database"}, "values": {"curie_temperature_K": null, "mean_field_temperature_K": null, "curie_weiss_temperature_K": 192, "model_keeps_the_order": false, "magnon_bandwidth_meV": null, "mean_spins_with_what_they_induce_μB": {"Ni": 1.5}, "chief_couplings": [{"pair": "Ni–Ni", "distance_Å": 3.86, "neighbours": 2, "J_meV": 25.2}, {"pair": "Ni–Ni", "distance_Å": 3.89, "neighbours": 2, "J_meV": 23.4}, {"pair": "Ni–Ni", "distance_Å": 3.94, "neighbours": 1, "J_meV": -11.9}, {"pair": "Ni–Ni", "distance_Å": 5.43, "neighbours": 2, "J_meV": -0.6}, {"pair": "Ni–Ni", "distance_Å": 5.53, "neighbours": 2, "J_meV": -2.3}, {"pair": "Ni–Ni", "distance_Å": 5.53, "neighbours": 2, "J_meV": -0.5}, {"pair": "Ni–Ni", "distance_Å": 7.75, "neighbours": 4, "J_meV": -8.8}, {"pair": "Ni–Ni", "distance_Å": 8.7, "neighbours": 12, "J_meV": {"from": 0.0, "to": 0.5}}]}, "measured": ["The measured magnetic order is antiferromagnetic, a spin-density wave, by nuclear magnetic resonance, on a single crystal, at low temperature (Zhao et al., arXiv:2402.03952, 2024).", "The measured Néel temperature is about 150 K, the onset of a spin-density wave, by nuclear magnetic resonance, on a single crystal (Zhao et al., arXiv:2402.03952, 2024).", "A real order can be non-collinear, or repeat over a longer distance than any of the few arrangements that are calculated."], "ground_state": {"method": "r²SCAN+U", "program": "dft", "energy_above_hull_meV_per_atom": 5, "magnetic_order": "ferromagnetic", "kind_of_order_is_decided_in_this_method": false}, "notes_on_the_results": {"notes": ["An oxide or a halide without a gap is often a false metal, whose couplings can be far from the real crystal's.", "In this calculation it is a metal.", "All of one atom's couplings add up to: Ni +49.7 meV. The model fades them out between 12 and 24 Å, and each sum is of the faded ones, though the chief couplings are given whole.", "Cooled in UppASD, the model ends in a spiral or canted state, 15 meV per spin below this order. That gain is 37.0% of the cooled state's energy. In that state the Ni–Ni pairs at 3.94 Å that are parallel in this order have a mean cosine of −1.00, and the Ni–Ni pairs at 7.75 Å that are parallel in this order have a mean cosine of −0.31.", "In a classical Monte Carlo (UppASD) the cooled state orders at 107 K, against 304 K in mean field. Since that state isn't the collinear order that was calculated, neither of its temperatures is given as a value. Couplings from small turns may not hold so far from the calculated order, so they suggest only that turning some spins would lower it. In one direction its order has next to no stiffness, since its layers or chains are hardly coupled or since couplings cancel, and a lone layer or chain of such spins never quite orders. So the Monte Carlo's figure is only an estimate: the temperature at which the order spreads across the finite sample that was simulated, or across one of its layers. Whether and where the real crystal orders would depend on its anisotropy and on quantum fluctuations, which are left out.", "The response is on a k-mesh of 324 points, with a smearing of 0.1 eV.", "A metal's distant couplings converge slowly. In our test on 142 metals of up to 16 atoms, by the force theorem, a k-mesh 1.5 times as fine, with the couplings faded out by 36 Å, changed the mean-field temperature by a median 1%. It changed those stiffnesses and magnon speeds that we would give as values by a median 3%, and one in ten by over 14%, and it reversed the order's stability against small turns in 9 of the metals.", "The remaining notes are on the crystal's structure and ground state.", "The magnetic order is undecided, since the lowest states are too close to rank with confidence.", "The ground state's Fermi level lies about 1.4 eV below a gap of about 0.6 eV, with 2 holes between them for every 24 atoms.", "The crystal comes out as a metal with its U, which suits insulators: a U favours moments, and an order of charges or orbitals that would open a gap can be missed."]}, "run_times": {"this_property": ["r²SCAN single point (24 atoms, 48 k-points, spin-polarised, light settings): 65 s on 4 vCPUs (Intel Xeon).", "r²SCAN single point with exchange couplings (24 atoms, 324 k-points, spin-polarised): 8.1 min on 8 vCPUs (Intel Xeon).", "UppASD, classical Heisenberg Monte Carlo temperature scan with the model's ground state (4 spins and 1,536 couplings per cell, supercells of some thousands of spins): 11 min on 2 vCPUs (AMD EPYC).", "Together these used 92 vCPU-minutes."]}}